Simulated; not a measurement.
{"formula": "Sr2CuGe", "space_group": "P2_1/m", "property": "Bader charges", "method": {"name": "r²SCAN, with Bader's analysis of the density", "program": "our DFT code", "known_error": "In our tests on over 100 crystals, our DFT code's and VASP's mean charges of an element differed by 0.01 e in the median, and by about 0.3 e at most, in perchlorates, where our DFT code's match a calculation with all the electrons."}, "notes": ["Sites are numbered by element in the order of the structure's list, and are given only where an element's atoms differ by 0.05 e or more.", "A Bader charge is not an oxidation state: in a salt it's usually smaller, and in an alloy it also counts how the atoms share the space.", "Our own script averages the atoms' charges, and gives any maximum of the density on a bond between two like atoms of a non-metal or metalloid to those atoms.", "Electrons between the atoms, as in an electride, count as an atom's unless the density has a maximum there."], "caution": "The crystal's structure or ground state is in some doubt; see the notes after the results.", "values": {"mean_charges_e": {"Sr": 1.28, "Cu": -0.95, "Ge": -1.6}, "charges_of_unlike_sites_e": {"Sr1": 1.31, "Sr2": 1.24}, "mean_basin_volumes_Å3": {"Sr": 23.4, "Cu": 30.9, "Ge": 39.1}}, "structure": {"cell": {"a": 6.279, "b": 4.433, "c": 8.921, "beta": 109.81}, "sites": [["Sr", "2e", 0.2064, 0.25, 0.4199], ["Sr", "2e", 0.7098, 0.25, 0.9407], ["Cu", "2e", 0.2003, 0.25, 0.7637], ["Ge", "2e", 0.6574, 0.25, 0.286]], "relaxed_in": "r²SCAN", "starting_structure": "a calculated one from the Alexandria database"}, "ground_state": {"method": "r²SCAN", "program": "our DFT code", "energy_above_hull_meV_per_atom": 95, "magnetic_order": "ferromagnetic", "kind_of_order_is_decided_in_this_method": false}, "notes_on_the_results": {"notes": ["The remaining notes are on the crystal's structure and ground state.", "The magnetic order is undecided, since no order with opposed spins was tried. DFT often gives a metal weak moments that the real one lacks, so this one's may not be real."]}, "run_times": {"this_property": ["Our DFT code, r²SCAN single point with Bader charges (8 atoms, 378 k-points, spin-polarised): 51 s on 16 vCPUs (AMD EPYC)."]}}